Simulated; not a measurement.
{"fragment": "Cp", "formula": "C5H5", "abbreviations": {"Cp": "cyclopentadienyl, C5H5"}, "face": "HfSi(210)", "about": "Part of a network of reactions for the thermal atomic layer deposition of HfSi on itself. The slab was cut from the crystal at rev-vdW-DF2's lattice (a = 6.878, b = 3.778, c = 5.234 Å), and is 6.0 Å thick, with its lowest 42% of atoms held and Si outermost. In rev-vdW-DF2 it had the lowest surface energy of 39 endings of 9 low-index faces that aren't polar, each in its smallest cell, at chemical potentials midway between those of the film's equilibria with its two neighbouring solids. In rev-vdW-DF2's tests of this slab with Cl, CO and an adatom, a finer k-mesh than the energies' moved an energy of adsorption by up to 0.004 eV (0.2%), a wider cell (where the site was the same) by 0.009 eV (0.5%), and more held layers by 0.07 eV (4.1%), where the percentages are of those energies' mean size.", "method": "Plane-wave PAW DFT. rev-vdW-DF2 made the structures and vibrations, from starts that learned potentials proposed, and r²SCAN+rVV10, optB88-vdW and RPBE are single points on those structures. optB88-vdW is close kin to rev-vdW-DF2, so their agreement shows little, and RPBE has no dispersion, so it binds large fragments too weakly. A star marks what is adsorbed. Each fragment is alone in its cell on a clean face, where a film that grows is crowded and rough. Energies are electronic, with no zero-point energy unless they say so. The slab is Hf24Si24, with its lowest 20 atoms held, in a cell of 1.07 nm² by 22.5 Å, with a dipole correction. Its k-mesh is 2×2 shifted for structures and 3×3 for energies, which are extrapolated from a Gaussian smearing of 0.2 eV. Each energy had a search for lower electronic states. rev-vdW-DF2's also tested for a magnet, and the other methods have spin only where it found one. Free molecules and solids were relaxed in rev-vdW-DF2 too, in cells and meshes of their own, and each method has one cutoff for them and the slab. Atoms count as bonded within 1.22 times the sum of their covalent radii plus 0.1 Å, and hollows of different stacking aren't told apart. Wavenumbers are with the slab held still, so by the reduced mass the stretch of a bond to one of its atoms is too low, by up to about half where that atom is much the lighter.", "search": "The learned potential PET-MAD relaxed 112 starts, which were made by docking it at random sites. It then tried 96 changes to the lowest. Another learned potential relaxed 144 more starts. DFT relaxed 3 of the proposed structures.", "known_errors": ["Against 9 binding energies of H, O and small molecules on Ru, Rh and Ir, derived from measurements, the mean absolute error was 0.33 eV (29% of the mean size) in rev-vdW-DF2, 0.49 (43%) in r²SCAN+rVV10, 0.33 (29%) in optB88-vdW and 0.29 (25%) in RPBE. In rev-vdW-DF2, all of them were too strong. RPBE's error is mostly that of NH₃ and two alkanes, which it binds too weakly or not at all. In rev-vdW-DF2, 7 differences between them of over 0.2 eV (0.61 on average) were 25% off, and 100% had the right sign. So rev-vdW-DF2 missed our pass mark (0.2 eV and 25%, with differences under 50% off and 85% right in sign). Trends between faces are barely tested. No measured case had a halogen, a precursor or a large ligand, or was on Mo or a compound.", "A random 75 early fragments were searched again, about three times as hard and from another seed. In rev-vdW-DF2 that found a state over 0.1 eV lower (3% of a mean formation energy) in 6 of them, by at most 0.8 eV. The larger ones among them had had about 50 to 65 starts on PET-MAD, where later ones have 112."], "first_starts_that_became_something_else_on_PET-MAD": {"cyclo[CCHCHCHCH]* + H*": 1}, "formation_energy_eV": {"reaction": "5 CH4(g) → (Cp)* + 7.5 H2(g)", "rev-vdW-DF2": 4.41, "r²SCAN+rVV10": 5.13, "optB88-vdW": 4.35, "RPBE": 5.88, "range": "1.53 eV, 31% of their mean size (0.78 eV without RPBE)", "signs": "agree"}, "in_rev-vdW-DF2": {"bonded": "C to 1 Hf (×5)", "bonds_to_the_slab_Å": {"C1–Hf(s)": [2.54], "C3–Hf(s)": [2.51], "C5–Hf(s)": [2.49], "C7–Hf(s)": [2.51], "C9–Hf(s)": [2.55]}, "own_bonds_Å": {"C1–C3": 1.42, "C3–C5": 1.43, "C5–C7": 1.42, "C1–C9": 1.42, "C7–C9": 1.42}, "bader_charge_e": -0.52, "bader_charges_e": {"C1": -0.14, "C3": -0.16, "C5": -0.16, "C7": -0.16, "C9": -0.15}, "work_function_eV": {"clean": 4.4, "with_it": 4.14}, "d_band_centre_of_the_bonded_atoms_when_clean_eV": 1.36, "largest_move_of_a_slab_atom_Å": 0.61, "wavenumbers_cm-1": "47 80 102 240 275 281 592 593 782 795 800 824 827 873 881 994 998 1046 1049 1114 1240 1349 1357 1414 1418 3122 3132 3140 3147 3154", "structure_Å": "C1 0.00 0.00 2.29; H2 -0.48 0.98 2.24; C3 -0.67 -1.25 2.30; H4 -1.74 -1.40 2.28; C5 0.32 -2.27 2.42; H6 0.14 -3.34 2.50; C7 1.60 -1.65 2.46; H8 2.55 -2.15 2.57; C9 1.39 -0.24 2.40; H10 2.16 0.52 2.46; Hf(s) 0.65 -1.24 0.17"}, "run_times": ["a search for a fragment's poses with the learned potential PET-MAD (58 atoms): 458 s on 16 vCPUs (Intel Xeon).", "relaxations with a learned potential, and not DFT (58 atoms): 23 s on one shared H100.", "rev-vdW-DF2 relaxation of a slab, 4 runs (48 to 58 atoms): 69 to 283 s each on 16 vCPUs (AMD EPYC, Intel Xeon).", "rev-vdW-DF2 single point on a slab, with a search for lower electronic states, 3 runs (48 to 58 atoms): 25 to 273 s each on 16 vCPUs (Intel Xeon).", "r²SCAN+rVV10 single point on a slab, with a search for lower electronic states, 2 runs (48 to 58 atoms): 80 to 90 s each on 16 vCPUs (AMD EPYC).", "optB88-vdW single point on a slab, with a search for lower electronic states, 2 runs (48 to 58 atoms): 43 to 50 s each on 16 vCPUs (AMD EPYC).", "RPBE single point on a slab, with a search for lower electronic states, 2 runs (48 to 58 atoms): 24 to 48 s each on 16 vCPUs (AMD EPYC, Intel Xeon).", "rev-vdW-DF2 force constants of an adsorbate by finite differences in the DFT code, 2 runs (58 atoms): 607 to 1,547 s each on 16 vCPUs (Intel Xeon)."]}